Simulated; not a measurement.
{"material": "ZrO2 with Al on 12.5% of the cation sites and compensating vacancies on 3.12% of the O sites, with the dopants filling adjacent cation planes in turn, normal to the polar phase's a axis, stress-free", "series": ["ZrO2 with 4 Al on cation sites and 2 anion vacancies, in a cell of 32 formula units, stress-free: the dopants' arrangement changes", "ZrO2 with 4 X on cation sites and 2 anion vacancies, in a cell of 32 formula units, with the dopants filling adjacent cation planes in turn, normal to the polar phase's a axis, stress-free: the element X changes"], "method": "Plane-wave PAW DFT in our DFT code, with static nuclei, in a neutral periodic cell of 32 formula units, Zr28Al4O62. Structures were searched with the learned potential PET-MAD, which also proposed the steps, and relaxed on r²SCAN+rVV10's forces at the k-point (¼, ¼, ¼). Values in r²SCAN, PBEsol and LDA are each relaxed again in that functional, on its own lattice, and HSE06's are single points on the r²SCAN+rVV10 structures. Energies, gaps and charges are taken on four k-points that include Γ, after a search for lower electronic states, which also tries spin in the main method, and in the others if the gap is narrow. A gap is between the last filled and the first empty level there, a defect's included. The smooth cutoff is centred at 570 eV, or 510 eV in HSE06. The cell's edges are free and its angles held, but for the monoclinic phase's own. The polar phase's long axis is a, its polar and spacer layers alternate along b, and its polar axis is c. Space groups are those of the pure oxides. Each phase was tested for a plateau by relaxing its atoms further, towards 0.001 eV/Å, and then its cell if they moved, and any fall of over 0.5 meV per formula unit was kept. Coordinations are Hoppe's effective ones, with their weighted bond lengths. PET-MAD tried each compensating vacancy or guest anion on each site in turn, separately in each stress-free phase. With several such vacancies that reaches only a few of their arrangements, so a phase's lowest one may lie several to tens of meV per formula unit under the one that is given. The search for the tetragonal phase leans against forms in which Hf and Zr lose their eighth bond, and of two searches for a sevenfold phase, one that keeps it whole is preferred to one that half collapses. Two cells' levels are lined up by the mean electrostatic potential at their O atoms. There is no vibrational, surface or interface energy.", "known_errors": ["The checks against measurements give mean differences, for r²SCAN+rVV10 unless another method is named. Our marks were set beforehand. A value's is in brackets, and changes between compositions or stresses have to be within 50% of their size, with 80% going the right way.", "The polar phase's lattice constants, against measured ones of HfO2 with Ce, Y or Zr and of ZrO2: 0.6% off on 16 values (mark 1%). This met our marks.", "The HSE06 gap, against a film of Hf0.5Zr0.5O2: 6% too high on 1 value (mark 10%). This met our marks.", "The tetragonal phase's energy over the monoclinic's at 0 K, against the heats of that change in hot HfO2 and ZrO2: 28% too high on 2 values (mark 30%); the change is 98% off. This missed our marks.", "Whether the dopants with which one lab found a high remanent polarisation (Y, La, Sr, Ba, Nd, Sm and Er) favour polar over monoclinic HfO2, at 6.25%, more than those with a low one (Al, Ga, In, Mg, Co and Ni): 42 of 42 pairs go the right way. This met our marks. The order within either group wasn't tested.", "Which way HfO2's phases move with more Y, Sr, Ba, Mg or Ce, against experiment: 5 of 6 go the right way. This met our marks. The wrong one is Mg's.", "Other dopants weren't checked, nor the effects of vacancies or strain.", "VASP's r²SCAN+rVV10 differs by 6% on 23 energies (of 36 meV per formula unit on average).", "In undoped crystals, on 33 energies (of 47 meV per formula unit on average), the differences from the RPA are 6% for r²SCAN+rVV10, 33% for r²SCAN, 13% for PBEsol, 35% for LDA and 50% for HSE06.", "A doped cell's stress-free phases are searched twice, the second time harder. So a lower form may remain.", "Another quasi-random arrangement of the dopants changed 84 energies between phases by 24% on average, and 28 meV per formula unit at most."], "doubts": ["Some of these results are doubtful; see the notes after them."], "energy_over_the_polar_phase_meV_per_formula_unit": {"monoclinic (P2₁/c)": {"r²SCAN+rVV10": -46.2, "PBEsol": -62.5, "HSE06": -71.0, "methods_agree_on_the_sign": "yes among these, but the polar phase isn't kept in r²SCAN and LDA"}, "antipolar orthorhombic (Pbca)": {"r²SCAN+rVV10": 11.7, "PBEsol": 9.7, "HSE06": 17.7, "methods_agree_on_the_sign": "yes among these, but the polar phase isn't kept in r²SCAN and LDA"}, "tetragonal (P4₂/nmc)": {"r²SCAN+rVV10": -9.1, "PBEsol": -11.3, "HSE06": -7.7, "methods_agree_on_the_sign": "yes among these, but the polar phase isn't kept in r²SCAN and LDA"}}, "lowest_of_these": {"r²SCAN+rVV10": "monoclinic", "PBEsol": "monoclinic", "HSE06": "monoclinic"}, "changes": {"from": "ZrO2 with Al on 12.5% of the cation sites and compensating vacancies on 3.12% of the O sites, stress-free", "the polar phase's own energy, in meV per formula unit": {"r²SCAN+rVV10": 0.7, "PBEsol": 0.4, "HSE06": 2.2, "methods_agree_on_the_sign": "too close to tell among these, but the polar phase isn't kept in r²SCAN and LDA"}, "the monoclinic (P2₁/c) phase's energy over the polar phase's, in meV per formula unit": {"r²SCAN+rVV10": -32.9, "PBEsol": -32.2, "HSE06": -37.7, "methods_agree_on_the_sign": "yes among these, but the polar phase isn't kept in r²SCAN and LDA", "note": "In the other case a cell that this rests on has partly collapsed towards another phase or variant."}, "the antipolar orthorhombic (Pbca) phase's energy over the polar phase's, in meV per formula unit": {"r²SCAN+rVV10": -24.9, "PBEsol": -24.0, "HSE06": -29.5, "methods_agree_on_the_sign": "yes among these, but the polar phase isn't kept in r²SCAN and LDA", "note": "In the other case a cell that this rests on has partly collapsed towards another phase or variant."}, "the tetragonal (P4₂/nmc) phase's energy over the polar phase's, in meV per formula unit": {"methods_agree_on_the_sign": "yes among these, but the polar phase isn't kept in r²SCAN and LDA", "note": "In the other case the tetragonal cell has lost many of its eighth bonds, and a cell that this rests on has partly collapsed towards another phase or variant."}, "the polar phase's gap, in eV": {"r²SCAN+rVV10": -0.07, "PBEsol": -0.08, "HSE06": -0.07, "methods_agree_on_the_sign": "yes among these, but the polar phase isn't kept in r²SCAN and LDA", "note": "In the other case a cell that this rests on has partly collapsed towards another phase or variant."}, "the polar phase's last filled and first empty levels, in eV": {"HSE06": [0.04, -0.02]}}, "phases": {"polar orthorhombic (Pca2₁)": {"search": "PET-MAD relaxed 323 starts, of which 171 kept this phase, and r²SCAN+rVV10 refined 6.", "r²SCAN+rVV10": {"a_b_c_A": [5.219, 5.023, 5.071], "volume_per_cation_site_A3": 33.24, "by_element": {"Al": {"coordination": 5.1, "bond_A": 1.897, "bader_charge_e": 2.59}, "Zr": {"coordination": 6.4, "bond_A": 2.131, "bader_charge_e": 2.69}, "O": {"coordination": 3.2, "bond_A": 2.098, "bader_charge_e": -1.38}}, "mean_anion_shifts_from_fluorite_A": {"tetragonal_along_a": 0.34, "polar_along_c": 0.183, "antipolar_along_c": 0.22}, "rms_shift_from_the_pure_phase_A": 0.29}, "PBEsol": {"a_b_c_A": [5.205, 5.017, 5.062]}, "gap_eV": {"r²SCAN+rVV10": 4.17, "PBEsol": 3.68, "HSE06": 5.3}, "lowest_sites_found": [{"what": "anion vacancy", "bonded_sites": ["Al", "Al", "Zr", "Zr"], "nearest_dopant_A": 2.1, "nearest_vacancy_A": 2.8}, {"what": "anion vacancy", "bonded_sites": ["Al", "Zr", "Zr"], "nearest_dopant_A": 2.2, "nearest_vacancy_A": 2.8}]}, "monoclinic (P2₁/c)": {"search": "PET-MAD relaxed 171 starts, of which 170 kept this phase, and r²SCAN+rVV10 refined 2.", "r²SCAN+rVV10": {"a_b_c_A": [5.243, 5.122, 5.158], "angles_deg": [90.0, 90.0, 99.5], "volume_per_cation_site_A3": 34.15, "by_element": {"Al": {"coordination": 5.2, "bond_A": 1.909, "bader_charge_e": 2.59}, "Zr": {"coordination": 6.5, "bond_A": 2.133, "bader_charge_e": 2.68}, "O": {"coordination": 3.3, "bond_A": 2.099, "bader_charge_e": -1.38}}}, "r²SCAN": {"a_b_c_A": [5.285, 5.142, 5.158], "angles_deg": [90.0, 90.0, 99.8]}, "PBEsol": {"a_b_c_A": [5.245, 5.117, 5.147], "angles_deg": [90.0, 90.0, 99.9]}, "LDA": {"a_b_c_A": [5.183, 5.075, 5.113], "angles_deg": [90.0, 90.0, 99.7]}, "gap_eV": {"r²SCAN+rVV10": 4.08, "r²SCAN": 4.07, "PBEsol": 3.54, "LDA": 3.56, "HSE06": 5.17}, "last_filled_and_first_empty_levels'_shifts_from_the_polar_phase_eV": {"HSE06": [0.02, -0.11]}, "lowest_sites_found": [{"what": "anion vacancy", "bonded_sites": ["Al", "Al", "Zr"], "nearest_dopant_A": 2.0, "nearest_vacancy_A": 2.8}, {"what": "anion vacancy", "bonded_sites": ["Al", "Al", "Zr"], "nearest_dopant_A": 2.0, "nearest_vacancy_A": 2.8}]}, "antipolar orthorhombic (Pbca)": {"search": "PET-MAD relaxed 187 starts, of which 176 kept this phase, and r²SCAN+rVV10 refined 16.", "r²SCAN+rVV10": {"a_b_c_A": [5.184, 5.02, 5.064], "volume_per_cation_site_A3": 32.94, "by_element": {"Al": {"coordination": 5.1, "bond_A": 1.907, "bader_charge_e": 2.59}, "Zr": {"coordination": 6.7, "bond_A": 2.141, "bader_charge_e": 2.69}, "O": {"coordination": 3.2, "bond_A": 2.103, "bader_charge_e": -1.38}}}, "r²SCAN": {"a_b_c_A": [5.194, 5.034, 5.078]}, "PBEsol": {"a_b_c_A": [5.175, 5.01, 5.053]}, "LDA": {"a_b_c_A": [5.135, 4.973, 5.012]}, "gap_eV": {"r²SCAN+rVV10": 3.96, "r²SCAN": 3.99, "PBEsol": 3.51, "LDA": 3.49, "HSE06": 5.1}, "last_filled_and_first_empty_levels'_shifts_from_the_polar_phase_eV": {"HSE06": [0.11, -0.1]}, "lowest_sites_found": [{"what": "anion vacancy", "bonded_sites": ["Al", "Al", "Zr"], "nearest_dopant_A": 2.0, "nearest_vacancy_A": 3.0}, {"what": "anion vacancy", "bonded_sites": ["Al", "Al", "Zr"], "nearest_dopant_A": 2.0, "nearest_vacancy_A": 3.0}]}, "tetragonal (P4₂/nmc)": {"search": "PET-MAD relaxed 179 starts, of which 174 kept this phase, and r²SCAN+rVV10 refined 18.", "r²SCAN+rVV10": {"a_b_c_A": [5.171, 5.049, 5.07], "volume_per_cation_site_A3": 33.09, "by_element": {"Al": {"coordination": 4.9, "bond_A": 1.887, "bader_charge_e": 2.59}, "Zr": {"coordination": 6.3, "bond_A": 2.134, "bader_charge_e": 2.69}, "O": {"coordination": 3.1, "bond_A": 2.094, "bader_charge_e": -1.38}}, "rms_shift_from_the_pure_phase_A": 0.29, "share_of_Hf_and_Zr_with_eight_bonds_of_those_that_vacancies_allow": 0.86}, "r²SCAN": {"a_b_c_A": [5.203, 5.066, 5.084]}, "PBEsol": {"a_b_c_A": [5.16, 5.044, 5.061]}, "LDA": {"a_b_c_A": [5.091, 5.0, 5.018]}, "gap_eV": {"r²SCAN+rVV10": 4.27, "r²SCAN": 4.31, "PBEsol": 3.83, "LDA": 3.82, "HSE06": 5.44}, "last_filled_and_first_empty_levels'_shifts_from_the_polar_phase_eV": {"HSE06": [-0.1, 0.04]}, "lowest_sites_found": [{"what": "anion vacancy", "bonded_sites": ["Al", "Al", "Zr", "Zr"], "nearest_dopant_A": 2.1, "nearest_vacancy_A": 3.3}, {"what": "anion vacancy", "bonded_sites": ["Al", "Zr", "Zr", "Zr"], "nearest_dopant_A": 2.1, "nearest_vacancy_A": 3.3}]}, "non-polar orthorhombic (Pbcn)": {"search": "PET-MAD relaxed 411 starts, of which 57 kept this phase, and r²SCAN+rVV10 refined 8.", "not_found": "In r²SCAN+rVV10 it relaxed to a structure nearer to the tetragonal phase. It ended 0.34 Å rms from the pure tetragonal phase, with 5 atoms over 0.7 Å from its sites, and 19% of the way to the antipolar phase. That end lies at +30.0 meV per formula unit from the polar phase."}}, "r²SCAN+rVV10_structure_of_the_polar_phase": {"cell_A": [[10.438, 0.0, 0.0], [0.0, 10.047, 0.0], [0.0, 0.0, 10.142]], "fractional_positions": {"Al": "0.0235 0.9934 0.0075; 0.0244 0.9651 0.5407; 0.9710 0.2381 0.1897; 0.9677 0.7591 0.7781", "Zr": "0.9903 0.2272 0.7315; 0.0048 0.5113 0.9921; 0.0196 0.5141 0.5174; 0.9874 0.7502 0.2553; 0.2341 0.0011 0.2531; 0.2325 0.9973 0.7588; 0.2491 0.2429 0.0077; 0.2637 0.2603 0.5194; 0.2239 0.5038 0.2470; 0.2392 0.5101 0.7553; 0.2566 0.7425 0.9962; 0.2679 0.7450 0.4959; 0.5055 0.0101 0.0012; 0.5085 0.0129 0.4986; 0.4804 0.2501 0.2489; 0.4926 0.2500 0.7532; 0.5128 0.5109 0.9953; 0.5278 0.5090 0.5001; 0.4851 0.7395 0.2448; 0.4947 0.7442 0.7503; 0.7395 0.0171 0.2464; 0.7360 0.0012 0.7433; 0.7590 0.2409 0.9851; 0.7643 0.2327 0.4898; 0.7400 0.5101 0.2409; 0.7608 0.5026 0.7497; 0.7639 0.7573 0.0035; 0.7733 0.7498 0.5033", "O": "0.1314 0.1496 0.1593; 0.1374 0.1175 0.6121; 0.0928 0.1385 0.8862; 0.0648 0.3914 0.1541; 0.1526 0.3834 0.4042; 0.1053 0.3769 0.6544; 0.1718 0.4085 0.9187; 0.1317 0.6388 0.1221; 0.1153 0.6440 0.3754; 0.1608 0.6187 0.6106; 0.1044 0.6530 0.8640; 0.0666 0.9079 0.1679; 0.1667 0.9202 0.4302; 0.0683 0.8810 0.6895; 0.1763 0.9159 0.9392; 0.3816 0.1099 0.1304; 0.3412 0.1226 0.3817; 0.3921 0.1173 0.6321; 0.3506 0.1153 0.8801; 0.3212 0.3508 0.1687; 0.4281 0.3518 0.4219; 0.3463 0.3651 0.6667; 0.4208 0.3490 0.9215; 0.3827 0.6101 0.1202; 0.3624 0.6076 0.3711; 0.4064 0.6190 0.6194; 0.3644 0.6133 0.8724; 0.3186 0.8440 0.1701; 0.4247 0.8544 0.4112; 0.3226 0.8476 0.6682; 0.4215 0.8506 0.9157; 0.6382 0.1469 0.1220; 0.6060 0.1409 0.3704; 0.6432 0.1400 0.6207; 0.6030 0.1379 0.8755; 0.5727 0.4083 0.1670; 0.6896 0.3972 0.4032; 0.6006 0.3945 0.6597; 0.6713 0.4024 0.9084; 0.6349 0.6455 0.1230; 0.6183 0.6466 0.3746; 0.6582 0.6330 0.6247; 0.6164 0.6418 0.8735; 0.5721 0.9087 0.1711; 0.6895 0.9193 0.4250; 0.5724 0.9016 0.6595; 0.6704 0.9080 0.9168; 0.8984 0.1070 0.0844; 0.8764 0.1703 0.3326; 0.8977 0.0894 0.5941; 0.8415 0.1409 0.8344; 0.8315 0.3531 0.1424; 0.8641 0.3648 0.6050; 0.9149 0.3768 0.8670; 0.8870 0.6160 0.1305; 0.8686 0.5980 0.3865; 0.9161 0.6208 0.6477; 0.8608 0.6298 0.8817; 0.8177 0.8473 0.1844; 0.9352 0.8518 0.4340; 0.8227 0.8369 0.6846; 0.9272 0.8672 0.9265"}}, "notes_on_the_results": {"doubts": ["The cell that is listed as the polar phase is strongly distorted, and lies 32% of the way to the tetragonal phase. The other energies count from it.", "In r²SCAN, the polar phase relaxed to a structure nearer to the tetragonal phase. It ended 0.32 Å rms from the pure tetragonal phase, with 2 atoms over 0.7 Å from its sites, and 25% of the way to the polar phase.", "In LDA, the polar phase relaxed to a structure nearer to the tetragonal phase. It ended 0.27 Å rms from the pure tetragonal phase, with 0 atoms over 0.7 Å from its sites, and 17% of the way to the polar phase.", "Of the Hf and Zr that could have eight bonds in the tetragonal cell, fewer keep them in r²SCAN (52%) than in r²SCAN+rVV10 (86%). So that cell has distorted there, and part of the difference between the functionals is one of structure."]}, "run_times": ["one phase's search with PET-MAD, and its r²SCAN+rVV10 relaxations in our DFT code, 10 runs (94 atoms): 492 to 7,120 s each on 8 vCPUs (AMD EPYC 9755, Intel Xeon).", "tighter r²SCAN+rVV10 relaxations of the phases in our DFT code, 4 runs (94 atoms): 54 to 91 s each on 8 vCPUs (AMD EPYC 9755, Intel Xeon 6975P-C).", "r²SCAN+rVV10 single points in our DFT code, with a search for lower electronic states and Bader charges (94 atoms): 1,443 s on 8 vCPUs (AMD EPYC 9755).", "the phases, bands and saddle relaxed again in r²SCAN, in our DFT code, with steps from PET-MAD (94 atoms): 293 s on 8 vCPUs (AMD EPYC 9755).", "tighter r²SCAN relaxations of the phases in our DFT code (94 atoms): 153 s on 8 vCPUs (AMD EPYC 9755).", "r²SCAN single points in our DFT code, with a search for lower electronic states (94 atoms): 200 s on 8 vCPUs (AMD EPYC 9755).", "the phases, bands and saddle relaxed again in PBEsol, in our DFT code, with steps from PET-MAD (94 atoms): 891 s on 8 vCPUs (AMD EPYC 9755).", "tighter PBEsol relaxations of the phases in our DFT code (94 atoms): 119 s on 8 vCPUs (AMD EPYC 9755).", "PBEsol single points in our DFT code, with a search for lower electronic states (94 atoms): 155 s on 8 vCPUs (AMD EPYC 9755).", "the phases, bands and saddle relaxed again in LDA, in our DFT code, with steps from PET-MAD (94 atoms): 209 s on 8 vCPUs (AMD EPYC 9755).", "tighter LDA relaxations of the phases in our DFT code (94 atoms): 108 s on 8 vCPUs (AMD EPYC 9755).", "LDA single points in our DFT code, with a search for lower electronic states (94 atoms): 47 s on 8 vCPUs (AMD EPYC 9755).", "HSE06 single points in our DFT code, with a search for lower electronic states, 2 runs (94 atoms): 12 to 48 s each on one H100."]}